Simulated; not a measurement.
{"formula": "Ag2CoI4", "space_group": "I-42m", "property": "effective masses", "method": {"name": "r²SCAN+U+rVV10 without spin–orbit coupling or phonons, as the bare bands' conductivity masses, averaged over each edge's carriers at 300 K", "program": "The DFT code and BoltzTraP2 26.3.1"}, "notes": ["A carrier's mass is the harmonic mean over directions.", "The distance to the next band is the least at one k-point, among the states within 0.1 eV of the edge.", "Spin–orbit coupling on its heavy atoms can change the masses markedly.", "Spin–orbit coupling splits a degenerate valence top, and can make the holes' density-of-states mass lighter.", "The moments are held in their order, which a real crystal may have lost at 300 K. Another order, even of nearly the same energy, can halve or double a heavy mass.", "Values are capped at 50 mₑ. A heavier mass is only rough, and the interpolation's noise can make it far too light.", "These masses can depend strongly on the U, and with the same U two codes differed by a quarter in one of our tests. Real carriers in such a crystal may hop as small polarons, which are left out.", "The remaining notes are on the crystal's structure and ground state.", "In our tests on five chlorides and bromides, the gap in r²SCAN with a U was up to 1.5 eV too narrow.", "With spin–orbit coupling a gap in r²SCAN+U+rVV10 is usually too narrow, so it needn't be nearer the real one than the gap without.", "r²SCAN+U+rVV10 can choose the wrong magnetic order, or give one to a crystal that really has none."], "caution": "Some of these results are doubtful; see the notes after them.", "structure": {"cell": {"a": 6.392, "c": 12.023}, "sites": [["Ag", "4d", 0, 0.5, 0.25], ["Co", "2a", 0, 0, 0], ["I", "8i", 0.2494, 0.2494, 0.1105]], "relaxed_in": "r²SCAN+U+rVV10 (U = 2.3 eV on Co)", "starting_structure": "a calculated one, made by putting other elements into a structure from the Materials Project or the Crystallography Open Database and relaxing it with the learned potential PET-OMat"}, "values": {"electron_mass_mₑ": 12, "electron_masses_by_direction_mₑ": {"in the ab plane": 8.9, "along c": "over 50"}, "electron_density_of_states_mass_mₑ": 13, "effective_density_of_conduction_states_at_300_K_per_cm3": 1.1e+21, "distance_to_the_next_conduction_band_of_its_spin_eV": 0.0, "hole_mass_mₑ": 1.8, "hole_masses_by_direction_mₑ": {"in the ab plane": 1.4, "along c": 4.9}, "hole_density_of_states_mass_mₑ": 3.7, "effective_density_of_valence_states_at_300_K_per_cm3": 1.8e+20, "distance_to_the_next_valence_band_of_its_spin_eV": 0.0}, "ground_state": {"method": "r²SCAN+U+rVV10", "program": "dft", "energy_above_hull_meV_per_atom": 10, "magnetic_order": "antiferromagnetic"}, "notes_on_the_results": {"notes": ["Electrons: 8.92 mₑ in the ab plane and 51 along c, with a harmonic mean of 12.3. Their density-of-states mass, with all bands and valleys, is 12.8 mₑ. At the edge's own wavevector, the next band of its spin lies 0.07 eV higher. Among the states within 0.1 eV of the edge, that vertical distance falls to zero.", "Two bands of one spin meet at the valence top, to within 5 meV.", "The magnetic cell is twice as large as the crystal's primitive cell. That folds the bands, so the next band can be the same one, brought from another wavevector."], "on_the_method": {"known_error": "We have no test on magnets or on bands as narrow as its electrons', whose masses depend strongly on the functional and the U, and whose real carriers often hop as small polarons."}}, "run_times": {"this_property": ["r²SCAN+U+rVV10 single point with band energies, 6 runs (14 atoms, 72 k-points, spin-polarised): from 43 s (bands at 24 k-points) to 6.2 min (bands at 320 k-points) on 16 vCPUs (Intel Xeon), summing to 18 min.", "BoltzTraP2, band interpolation and Boltzmann transport (14 atoms, 20 bands, 440 irreducible k-points): 10 s on 4 vCPUs (Intel Xeon).", "Together these used 4.9 vCPU-hours."]}}